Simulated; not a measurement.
{"material": "amorphous Al₅₄Si₄₆ oxynitride with 14% N", "family": "amorphous high-κ oxides", "design": {"base": "Al", "second": "Si", "second_percent": 46, "third": null, "third_percent": 0, "fourth": null, "fourth_percent": 0, "nitrogen": 14}, "nominal_atomic_percent": {"Al": 20.64, "N": 8.65, "O": 53.14, "Si": 17.58}, "method": "One cell of this glass, which learned potentials quenched from the melt and DFT then relaxed. One cell's values scatter about the glass's. Springs kept the hot anions from pairing. So fast a quench leaves more disorder than a real glass has, and the composition may really crystallise or unmix. VASP then calculated the cells in r²SCAN+rVV10 at one k-point, without spin. A cell counts as relaxed if no force is over 0.15 eV/Å. A learned potential proposes how the ions follow a strain or a field, and directions in which it slides are pinned. That can leave one cell's modulus a fifth too high. The moduli are Voigt's averages, an upper bound. Neighbours are counted within 1.32 times the cation's usual distance to its three nearest anions, and their means are over the cations. The mean bond length averages each kind of bond's median. The formation energy is from the elements' crystals and molecules, whose runs had their own cutoff and k-meshes, with no correction. The electrons' responses are plain r²SCAN's. The spectrum is of independent electrons on a finer mesh, with the empty bands raised by HSE06's shift. Tauc's line is fitted where α is 30,000 to 200,000 per cm, and no gap is given where it ends well below the cells' lowest transitions. The index is at 633 nm, from ε∞ in a finite field, with that spectrum's dispersion.", "check_against_measurements": {"summary": "Against measurements on dense films and bulk glasses of oxides and oxynitrides, this method's mean error, and its root-mean-square error in a change, were: density 1% low and 5% (45 cases); Young's modulus 18% low and 21% (29 cases); index 1% high and 3% (34 cases); dielectric constant κ 3% low and 37% (76 cases); Tauc gap 13% low and 23% (31 cases, and 1 with no value). Over amorphous materials of all sorts, they were 1% high and 2% for 50 bond lengths, and 1% high and 13% for 53 coordination numbers. No formation energy or thermal conductivity was compared.", "properties": {"density": {"bar": "met", "least_change_taken_as_resolved": "12%"}, "Young's modulus": {"bar": "missed, with an error in a change of 21% (23% among films), against a bar of 11% and 64% for predicting no change", "least_change_taken_as_resolved": "26%"}, "refractive index": {"bar": "missed, with an error in a change of 4.1% among films, against a bar of 3.5% and 19% for predicting no change", "least_change_taken_as_resolved": "7%"}, "dielectric constant κ": {"bar": "missed, with an error in a change of 37% (45% among films), against a bar of 15% and 90% for predicting no change", "least_change_taken_as_resolved": "57%"}, "Tauc gap": {"bar": "missed, with an error in a change of 23%, against a bar of 9% and 39% for predicting no change", "least_change_taken_as_resolved": "26%"}, "mean bond length": {"bar": "missed, with an error in a change of 2.7% among films, against a bar of 2% and 22% for predicting no change", "least_change_taken_as_resolved": "4%"}, "mean coordination number": {"bar": "missed, with an error in a change of 13% (15% among films), against a bar of 10% and 69% for predicting no change", "least_change_taken_as_resolved": "17%"}}}, "atoms_in_the_cell": {"Al": 21, "N": 9, "O": 54, "Si": 18}, "density_g_per_cm3": 2.809, "youngs_modulus_gpa": 121.785, "mean_coordination": 4.154, "mean_bond_length_angstrom": 1.748, "formation_energy_ev_per_atom": -2.751, "static_dielectric_constant": 6.743, "refractive_index": 1.659, "tauc_gap_ev": 5.492, "bulk_modulus_gpa": 92.859, "shear_modulus_gpa": 47.52, "electronic_dielectric_constant": 2.707, "hse06_gap_between_levels_at_gamma_ev": 4.538, "failures": [], "structure_from_the_learned_potential": {"cubic_cell_side_angstrom": 10.699, "positions_angstrom": {"Al": [[4.569, 7.695, 4.802], [9.222, 1.195, 7.057], [0.126, 3.512, 6.067], [6.766, 6.949, 3.556], [2.675, 9.773, 0.99], [6.017, 2.022, 5.857], [4.233, 1.258, 8.478], [2.507, 0.39, 3.978], [3.578, 5.653, 3.175], [7.226, 10.073, 4.444], [7.696, 10.201, 9.408], [1.523, 2.999, 3.533], [7.964, 10.204, 1.35], [8.408, 7.619, 9.944], [4.797, 4.417, 0.451], [2.002, 5.939, 6.836], [5.768, 9.911, 7.044], [8.749, 8.977, 6.969], [6.947, 4.628, 9.502], [4.756, 8.976, 9.666], [8.218, 3.698, 1.477]], "N": [[2.0, 9.89, 5.384], [4.678, 3.39, 5.872], [10.366, 8.858, 4.004], [9.514, 4.662, 6.558], [0.052, 2.117, 7.164], [5.107, 5.908, 4.317], [2.837, 2.172, 7.758], [6.586, 3.6, 0.467], [8.036, 2.342, 5.878]], "O": [[1.621, 9.77, 2.333], [7.499, 6.223, 9.577], [2.837, 0.735, 0.466], [2.357, 4.52, 3.426], [9.382, 2.915, 0.42], [4.044, 10.388, 3.226], [4.174, 5.862, 1.386], [7.023, 4.733, 5.597], [8.776, 5.318, 1.541], [4.293, 8.782, 0.75], [4.555, 7.413, 9.103], [6.213, 7.298, 1.928], [5.114, 4.896, 9.476], [10.685, 6.282, 4.865], [5.219, 5.933, 7.005], [6.093, 9.637, 8.757], [1.895, 8.971, 10.365], [9.877, 7.255, 0.016], [2.875, 7.204, 5.742], [1.846, 4.232, 6.166], [3.708, 7.562, 3.066], [7.314, 3.745, 8.059], [5.231, 1.723, 9.777], [8.833, 7.39, 6.363], [2.062, 8.673, 7.765], [9.974, 10.198, 6.393], [9.656, 10.283, 1.681], [3.66, 10.245, 8.935], [7.38, 0.777, 0.223], [8.631, 0.519, 4.178], [4.421, 8.99, 6.249], [2.316, 2.062, 5.057], [7.314, 9.767, 6.213], [8.683, 8.834, 8.666], [2.738, 1.793, 2.834], [10.421, 2.896, 4.359], [0.426, 4.953, 0.391], [5.426, 1.527, 1.766], [7.633, 9.015, 0.136], [8.089, 2.871, 3.022], [8.243, 0.685, 8.314], [2.944, 5.543, 8.2], [6.181, 8.41, 4.415], [3.534, 3.317, 0.742], [0.49, 0.459, 3.917], [1.072, 2.697, 1.528], [1.105, 0.291, 8.77], [8.452, 7.018, 3.617], [5.959, 0.862, 4.471], [0.978, 2.76, 9.675], [0.498, 6.573, 7.326], [5.314, 0.915, 7.066], [6.752, 10.176, 2.644], [0.122, 6.768, 2.346]], "Si": [[9.963, 6.263, 6.358], [8.024, 3.952, 6.634], [3.018, 2.956, 6.251], [10.04, 7.191, 3.696], [2.756, 8.762, 6.328], [5.422, 0.453, 2.951], [2.639, 2.111, 1.241], [6.183, 1.906, 0.333], [8.809, 2.149, 4.249], [2.04, 9.726, 8.989], [4.437, 5.981, 8.439], [4.663, 7.458, 1.702], [5.422, 4.94, 5.707], [10.116, 6.072, 1.037], [0.197, 3.362, 0.25], [0.316, 9.971, 5.145], [1.22, 1.873, 8.322], [0.069, 9.962, 2.75]]}}, "structure_relaxed_by_dft": {"cubic_cell_side_angstrom": 10.683, "positions_angstrom": {"Al": [[4.568, 7.69, 4.79], [9.207, 1.19, 7.05], [0.133, 3.508, 6.062], [6.758, 6.937, 3.548], [2.668, 9.753, 0.988], [6.007, 2.027, 5.855], [4.225, 1.247, 8.468], [2.493, 0.381, 3.969], [3.564, 5.654, 3.172], [7.219, 10.054, 4.435], [7.688, 10.197, 9.4], [1.521, 2.989, 3.533], [7.95, 10.189, 1.354], [8.394, 7.612, 9.928], [4.774, 4.413, 0.443], [1.995, 5.942, 6.821], [5.761, 9.902, 7.034], [8.726, 8.953, 6.952], [6.933, 4.617, 9.492], [4.761, 8.972, 9.657], [8.205, 3.701, 1.469]], "N": [[1.997, 9.883, 5.394], [4.672, 3.394, 5.87], [10.35, 8.84, 4.003], [9.506, 4.651, 6.572], [0.056, 2.103, 7.146], [5.11, 5.902, 4.297], [2.831, 2.16, 7.752], [6.566, 3.607, 0.474], [8.029, 2.334, 5.873]], "O": [[1.627, 9.762, 2.339], [7.499, 6.208, 9.552], [2.823, 0.728, 0.46], [2.347, 4.518, 3.431], [9.357, 2.916, 0.402], [4.035, 10.369, 3.247], [4.172, 5.858, 1.381], [7.021, 4.717, 5.587], [8.78, 5.314, 1.52], [4.294, 8.79, 0.752], [4.568, 7.407, 9.103], [6.211, 7.292, 1.919], [5.106, 4.889, 9.458], [10.666, 6.255, 4.853], [5.218, 5.939, 6.987], [6.088, 9.643, 8.747], [1.886, 8.936, 10.363], [9.88, 7.251, 10.672], [2.876, 7.191, 5.728], [1.84, 4.231, 6.167], [3.7, 7.561, 3.06], [7.293, 3.731, 8.052], [5.223, 1.712, 9.765], [8.8, 7.37, 6.339], [2.071, 8.633, 7.764], [9.948, 10.177, 6.391], [9.647, 10.261, 1.67], [3.65, 10.223, 8.925], [7.367, 0.781, 0.234], [8.614, 0.519, 4.163], [4.42, 8.975, 6.24], [2.313, 2.058, 5.049], [7.303, 9.76, 6.205], [8.659, 8.821, 8.648], [2.727, 1.784, 2.826], [10.407, 2.896, 4.353], [0.44, 4.944, 0.37], [5.409, 1.535, 1.773], [7.621, 9.001, 0.139], [8.081, 2.872, 3.011], [8.237, 0.707, 8.322], [2.94, 5.549, 8.182], [6.18, 8.403, 4.405], [3.514, 3.315, 0.734], [0.489, 0.454, 3.918], [1.055, 2.695, 1.535], [1.091, 0.267, 8.753], [8.444, 6.996, 3.597], [5.957, 0.87, 4.47], [0.985, 2.724, 9.674], [0.493, 6.59, 7.303], [5.304, 0.916, 7.055], [6.732, 10.163, 2.639], [0.136, 6.765, 2.331]], "Si": [[9.939, 6.25, 6.346], [8.016, 3.943, 6.633], [3.015, 2.95, 6.248], [10.032, 7.175, 3.685], [2.754, 8.75, 6.326], [5.407, 0.457, 2.958], [2.622, 2.106, 1.233], [6.17, 1.913, 0.338], [8.798, 2.147, 4.244], [2.03, 9.69, 8.984], [4.437, 5.981, 8.425], [4.659, 7.457, 1.694], [5.42, 4.94, 5.69], [10.122, 6.071, 1.016], [0.196, 3.352, 0.244], [0.317, 9.951, 5.149], [1.217, 1.851, 8.307], [0.071, 9.942, 2.748]]}}, "run_times": ["melt and quench on the learned potential PET-MAD-S 1.6 (with VASP's single points, to correct its pressure), 6 runs (97 to 102 atoms): 3,414 to 7,618 s each on 4 vCPUs (AMD EPYC, Intel Xeon).", "r²SCAN+rVV10 relaxation in VASP, 6 runs (97 to 102 atoms): 201 to 536 s each on 16 vCPUs (AMD EPYC, Intel Xeon).", "r²SCAN response to a field in VASP, 4 runs (97 to 102 atoms): 532 to 1,075 s each on 16 vCPUs (AMD EPYC, Intel Xeon).", "r²SCAN+rVV10 force constants in VASP, 4 runs (97 to 102 atoms): 427 to 621 s each on 16 vCPUs (AMD EPYC, Intel Xeon).", "r²SCAN+rVV10 elastic constants in VASP, 6 runs (97 to 102 atoms): 605 to 947 s each on 16 vCPUs (AMD EPYC, Intel Xeon).", "HSE06 levels in VASP, 4 runs (97 to 102 atoms): 84 to 169 s each on 16 vCPUs (AMD EPYC).", "r²SCAN optical spectrum in VASP, 4 runs (97 to 102 atoms): 330 to 715 s each on 16 vCPUs (AMD EPYC, Intel Xeon)."]}